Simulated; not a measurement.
{"formula": "KLiBaZnF6", "space_group": "F-43m", "property": "Bader charges", "method": {"name": "r²SCAN, with Bader's analysis of the density", "program": "our DFT code", "known_error": "In our tests on over 100 crystals, our DFT code's and VASP's mean charges of an element differed by 0.01 e in the median, and by about 0.3 e at most, in perchlorates, where our DFT code's match a calculation with all the electrons."}, "notes": ["A Bader charge is not an oxidation state: in a salt it's usually smaller, and in an alloy it also counts how the atoms share the space.", "Our own script averages the atoms' charges, and gives any maximum of the density on a bond between two like atoms of a non-metal or metalloid to those atoms.", "The remaining notes are on the crystal's structure and ground state.", "The gap of a halide in r²SCAN is typically 25 to 35% too narrow, by our tests."], "caution": "The crystal's structure or ground state is in some doubt; see the notes after the results.", "values": {"mean_charges_e": {"K": 0.89, "Li": 0.92, "Ba": 1.73, "Zn": 1.48, "F": -0.84}, "mean_basin_volumes_Å3": {"K": 17.2, "Li": 2.8, "Ba": 22.4, "Zn": 8.1, "F": 13.3}}, "structure": {"cell": {"a": 8.047}, "sites": [["K", "4a", 0, 0, 0], ["Li", "4c", 0.25, 0.25, 0.25], ["Ba", "4b", 0.5, 0.5, 0.5], ["Zn", "4d", 0.75, 0.75, 0.75], ["F", "24g", 0.4997, 0.25, 0.25]], "relaxed_in": "r²SCAN", "starting_structure": "a calculated one from the Materials Project"}, "ground_state": {"method": "r²SCAN", "program": "our DFT code", "energy_above_hull_meV_per_atom": 0, "magnetic_order": "none"}, "notes_on_the_results": {"notes": ["The remaining notes are on the crystal's structure and ground state.", "Learned potentials relaxed some other structures of this formula and put them higher, and DFT didn't calculate them, so one may still be lower."]}, "run_times": {"this_property": ["Our DFT code, r²SCAN single point with Bader charges (10 atoms, 7×7×7 k-mesh): 7 s on 4 vCPUs (AMD EPYC)."]}}